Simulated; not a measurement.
{"formula": "Ti5MnGa2", "space_group": "I4/mmm", "property": "Bader charges", "method": {"name": "r²SCAN, with Bader's analysis of the density", "program": "our DFT code", "known_error": "In our tests on over 100 crystals, our DFT code's and VASP's mean charges of an element differed by 0.01 e in the median, and by about 0.3 e at most, in perchlorates, where our DFT code's match a calculation with all the electrons."}, "notes": ["Sites are numbered by element in the order of the structure's list, and are given only where an element's atoms differ by 0.05 e or more.", "A Bader charge is not an oxidation state: in a salt it's usually smaller, and in an alloy it also counts how the atoms share the space.", "Our own script averages the atoms' charges, and gives any maximum of the density on a bond between two like atoms of a non-metal or metalloid to those atoms.", "Electrons between the atoms, as in an electride, count as an atom's unless the density has a maximum there.", "The remaining notes are on the crystal's structure and ground state.", "r²SCAN can give a metal moments that are too large, or that the real one lacks, and can choose the wrong order."], "structure": {"cell": {"a": 4.525, "c": 12.116}, "sites": [["Ti", "2a", 0, 0, 0], ["Ti", "8g", 0, 0.5, 0.1216], ["Mn", "2b", 0, 0, 0.5], ["Ga", "4e", 0, 0, 0.2486]], "relaxed_in": "r²SCAN", "starting_structure": "a calculated one from the Alexandria database"}, "values": {"mean_charges_e": {"Ti": 0.82, "Mn": -1.64, "Ga": -1.23}, "charges_of_unlike_sites_e": {"Ti1": 0.44, "Ti2": 0.91}, "mean_basin_volumes_Å3": {"Ti": 12.5, "Mn": 20.8, "Ga": 20.4}}, "ground_state": {"method": "r²SCAN", "program": "our DFT code", "energy_above_hull_meV_per_atom": 93, "magnetic_order": "ferrimagnetic"}, "run_times": {"this_property": ["Our DFT code, r²SCAN single point with Bader charges (8 atoms, 800 k-points, spin-polarised): 1.7 min on 4 vCPUs (Intel Xeon)."]}}